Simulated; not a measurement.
{"film": "amorphous SrTiO₃", "guest": "Cs", "charge": "+1", "method": "Plane-wave PAW DFT in our DFT code, at Γ, in fixed periodic cells with one added atom of the guest. Many starts were proposed by a learned potential, and r²SCAN found every structure here, with a cutoff of 330 eV, coarse grids and a held total spin. Energies are single points at those structures, with a free spin and the program's search for lower electronic states, in r²SCAN, r²SCAN+rVV10 and PBEsol at 570 eV, and in HSE06 and DD-PBE0 at 510 eV. (The cutoffs are smooth, and the program's warnings quote their upper ends, 10% higher.) Another method may prefer another site, spin or path than r²SCAN's. DD-PBE0 is PBE0 with 1/ε∞ of exact exchange, here 0.26. A full shell with a wide gap was tested for a magnetic state only in r²SCAN. There is no spin–orbit coupling, and no thermal or zero-point term. A cell's highest filled and lowest empty Kohn–Sham levels are given where they lie at the guest, shifted for its images, which can put them outside the gap.", "cells": "The film is modelled by 6 periodic cells, with no surface, which were chosen from 8 for a low energy and a wide gap. First the learned potential PET-MAD-S 1.6 quenched them from the melt at a median rate of about 60 K/ps, with springs to keep hot anions from pairing. r²SCAN, in an earlier build of our DFT code, then aged each by keeping whichever of over 100 local disturbances lowered it, and r²SCAN+rVV10 relaxed it to zero stress. This record uses 2 of them.", "check_against_measurements": "This film and charge haven't been checked. In the method's main check, which it missed, singly charged ions' barriers in SiO₂ and As₂Se₃ were about a quarter too low. Six looser comparisons were from 56% too low to 31% too high, and four disputed or doubtful measurements were missed by factors of 2 to 9.", "known_errors": "Cells' barriers scatter by a median 21% of their mean. A missed chain leaves a barrier too high, and a missed site too low. Searched twice as hard from another seed, 11 barriers under 2.8 eV moved by a mean of 7% (37% at worst). Higher ones are usually too high: 11 moved by a mean of 12% (39% at worst), mostly downwards. The RPA, at r²SCAN's structures, differed from 113 full shells' barriers by a mean of 4%, and VASP's r²SCAN from 14 barriers by 1%. In cells four times as large, 9 barriers at charge +1 moved by a mean of 1.4%, and 3 other saddles weren't found again. Real films have rarer and deeper traps, and other defects, than a few small cells do.", "film_alone": {"atoms_in_a_cell": {"O": 63, "Sr": 21, "Ti": 21}, "density_g_per_cm3": 4.22, "r²SCAN_permittivity_at_Γ_as_a_median_of_three_cells": {"static": 15.32, "optical": 3.8}, "gap_at_Γ_eV": {"r²SCAN": 3.57, "r²SCAN+rVV10": 3.56, "PBEsol": 3.17, "HSE06": 4.8, "DD-PBE0": 5.67}}, "definitions": "A cell's barrier is the highest top on the lowest chain of hops found that takes the guest from its lowest site to a site at least 10 Å away, and counts from the lowest site. The search, in r²SCAN, pulled the guest from the low sites in many directions, ran elastic bands between some of them, converged the saddles that mattered, and relaxed to both sides of each. The other methods were run only at the first site and r²SCAN's one or two highest tops, so they can miss their own highest. It's that atom's own barrier, with no field and no other defect. The charge is the whole cell's, and the barrier has no correction for its images. The film's strain energy is that of its atoms as they stand, with the guest taken away, over the untouched film. Its lasting change compares the last site with the first, each emptied and relaxed. Two of the film's atoms count as bonded up to 0.33 Å over their covalent radii's sum, unless both are Si, Ge, B or P and they share two or more N, O or C neighbours. A bond is listed as broken or made only if their distance also changes by over 0.5 Å, and a metal's contacts with metals, Si or Ge aren't listed.", "this_charge's_mean_energy_over_the_stablest_at_mid-gap_eV": {"r²SCAN": 0.0, "HSE06": 0.0}, "mean_barrier_eV": {"r²SCAN": 2.76, "r²SCAN+rVV10": 2.79, "PBEsol": 2.36, "HSE06": 2.63, "DD-PBE0": 2.65}, "methods_spread_percent_of_r²SCAN's": 16, "methods_agree_on_the_cells'_order": true, "rates": {"about": "log₁₀ of the rate a second of such a move, from each method's mean barrier, with an assumed prefactor of 10¹³ a second, no field, and the film and the charge unchanged. An error of 0.2 eV is 1.5 powers of ten at 400 °C.", "100 °C": {"r²SCAN": -24.3, "r²SCAN+rVV10": -24.7, "PBEsol": -18.9, "HSE06": -22.5, "DD-PBE0": -22.8, "r²SCAN's_slowest_and_fastest_cells": [-28.9, -19.8]}, "400 °C": {"r²SCAN": -7.7, "r²SCAN+rVV10": -7.9, "PBEsol": -4.7, "HSE06": -6.7, "DD-PBE0": -6.8, "r²SCAN's_slowest_and_fastest_cells": [-10.2, -5.2]}}, "by_cell": {"cell 1": {"search": "5 paths that a learned potential proposed, 151 pulls and 10 bands met 64 sites and 29 converged saddles, in 8,951 force calls, of which the last 4,832 gained little or nothing.", "barrier_eV": {"r²SCAN": 3.1, "r²SCAN+rVV10": 3.12, "PBEsol": 2.63, "HSE06": 2.96, "DD-PBE0": 2.98}, "r²SCAN": {"lowest_site": {"film's_bonds_changed": {"broken": {"Sr–O": 12, "Ti–O": 2}, "made": {"Sr–O": 11, "Ti–O": 2}}, "neighbours_Å": "O 2.77, O 2.89, O 2.90, O 2.97, O 3.00, O 3.09, O 3.31, Sr 3.46, O 3.55", "guest's_Bader_charge_e": 0.82, "cell's_moment_μB": 0, "film's_strain_energy_eV": 0.74, "atoms_within_3.6_Å_of_the_guest_xyz": "O -1.86 2.02 0.36; O 2.17 0.41 1.86; O -1.18 -2.07 -1.65; O 1.56 -1.87 -1.71; O -0.28 -2.87 0.82; O 2.29 1.04 -1.79; O -0.53 2.15 -2.46; Ti -2.08 -2.65 -0.02; Sr 2.42 2.47 0.20; O 0.58 3.05 1.72; Ti 2.91 -0.73 -1.97"}, "highest_top": {"distance_from_the_lowest_site_Å": 1.4, "film's_bonds_changed_since_then": {"broken": {"Sr–O": 13, "Ti–O": 2}, "made": {"Sr–O": 10, "Ti–O": 3}}, "neighbours_Å": "O 2.64, O 2.78, O 2.91, O 2.95, O 2.98, O 3.00, Sr 3.09, O 3.31", "guest's_Bader_charge_e": 0.83, "cell's_moment_μB": 0, "film's_strain_energy_eV": 3.8, "atoms_within_3.6_Å_of_the_guest_xyz": "O -1.34 1.76 -1.44; O 1.33 -2.39 -0.45; O 1.84 -0.36 -2.23; O -2.39 1.03 1.39; O 2.97 0.03 0.28; O -1.35 -2.63 -0.52; Sr -0.33 -0.16 3.07; O -0.71 -2.39 2.18; Ti 2.96 -1.61 -0.43; Ti -2.77 2.11 -0.36"}, "hops": [{"top_eV": 2.92, "neighbours_at_the_top_Å": "O 2.65, O 2.80, O 2.80, O 2.91, O 2.98, O 3.05, O 3.13, Sr 3.16, O 3.33, O 3.40", "next_site_eV": 2.54, "neighbours_there_Å": "O 2.69, O 2.74, O 2.83, O 2.92, O 2.96, O 2.97, Sr 3.13, O 3.16, O 3.32, O 3.32", "guest_moves_Å": 1.7, "film's_largest_move_Å": 2.6}, {"top_eV": 3.1, "neighbours_at_the_top_Å": "O 2.64, O 2.78, O 2.91, O 2.95, O 2.98, O 3.00, Sr 3.09, O 3.31", "next_site_eV": 0.33, "neighbours_there_Å": "O 2.68, O 2.75, O 2.86, O 2.89, O 2.94, O 2.96, Sr 3.22, Sr 3.45, O 3.58", "guest_moves_Å": 4.0, "film's_largest_move_Å": 1.8}, {"top_eV": 1.41, "neighbours_at_the_top_Å": "O 2.73, O 2.76, O 2.80, O 2.98, O 3.06, O 3.41, O 3.42, O 3.43, Sr 3.50, Sr 3.63", "next_site_eV": 0.83, "neighbours_there_Å": "O 2.74, O 2.77, O 2.90, O 2.94, O 2.98, O 3.38, Sr 3.51, O 3.70", "guest_moves_Å": 1.6, "film's_largest_move_Å": 2.3, "lesser_sites_passed": 3}, {"top_eV": 1.63, "neighbours_at_the_top_Å": "O 2.75, O 2.77, O 2.84, O 2.90, O 3.01, O 3.50, Sr 3.64", "next_site_eV": 1.09, "neighbours_there_Å": "O 2.77, O 2.81, O 2.86, O 2.90, O 2.93, O 3.16, Sr 3.30, Sr 3.35, Sr 3.52, O 3.53, O 3.59", "guest_moves_Å": 3.0, "film's_largest_move_Å": 2.4, "lesser_sites_passed": 2}, {"top_eV": 1.36, "neighbours_at_the_top_Å": "O 2.75, O 2.79, O 2.82, O 2.93, O 3.07, O 3.16, O 3.25, Sr 3.40, Sr 3.41, O 3.60", "next_site_eV": 0.4, "neighbours_there_Å": "O 2.76, O 2.87, O 2.93, O 3.03, O 3.04, O 3.23, O 3.24, O 3.26, Sr 3.27, Sr 3.40, Sr 3.43, O 3.51, O 3.51", "guest_moves_Å": 4.7, "film's_largest_move_Å": 1.4, "lesser_sites_passed": 7}, {"top_eV": 2.38, "neighbours_at_the_top_Å": "O 2.70, O 2.80, O 2.88, O 2.97, O 3.16, O 3.23, Sr 3.29, Sr 3.35, Sr 3.47, O 3.47, Sr 3.49, O 3.56, O 3.59", "next_site_eV": 0.76, "neighbours_there_Å": "O 2.74, O 2.83, O 2.92, O 2.95, O 3.00, O 3.05, O 3.15, Sr 3.42, O 3.63", "guest_moves_Å": 2.9, "film's_largest_move_Å": 3.7, "lesser_sites_passed": 2}], "film's_bonds_changed_at_the_end": {"broken": {"Sr–O": 15, "Ti–O": 1}, "made": {"Sr–O": 15, "Ti–O": 1}}, "lasting_change_in_the_film_eV": 1.72}}, "cell 2": {"search": "5 paths that a learned potential proposed, 178 pulls and 14 bands met 60 sites and 19 converged saddles, in 8,287 force calls, of which the last 3,862 gained little or nothing.", "barrier_eV": {"r²SCAN": 2.43, "r²SCAN+rVV10": 2.45, "PBEsol": 2.08, "HSE06": 2.31, "DD-PBE0": 2.32}, "r²SCAN": {"lowest_site": {"film's_bonds_changed": {"broken": {"Ti–O": 1, "Sr–O": 5}, "made": {"Sr–O": 7}}, "neighbours_Å": "O 2.68, O 2.80, O 2.86, O 2.94, O 2.95, O 3.15, O 3.23, O 3.33, O 3.46", "guest's_Bader_charge_e": 0.83, "cell's_moment_μB": 0, "film's_strain_energy_eV": 1.89, "atoms_within_3.6_Å_of_the_guest_xyz": "O -0.66 -1.82 1.86; O 0.78 -1.43 -2.27; O -1.83 0.42 -2.15; O -0.56 2.36 1.67; O 2.21 1.30 1.46; O -2.87 1.12 0.66; O 3.05 -0.45 -0.96; O -2.83 -1.75 0.04; O 1.61 1.17 -2.84; Ti 1.04 2.05 2.60; Ti -3.15 -0.56 -1.48; Ti 2.33 -0.43 -2.70"}, "highest_top": {"distance_from_the_lowest_site_Å": 6.4, "film's_bonds_changed_since_then": {"broken": {"Sr–O": 16, "Ti–O": 2}, "made": {"Sr–O": 9}}, "neighbours_Å": "O 2.61, O 2.63, O 2.86, O 2.88, O 3.00, Sr 3.08, O 3.11, Sr 3.24, O 3.33", "guest's_Bader_charge_e": 0.8, "cell's_moment_μB": 0, "film's_strain_energy_eV": 2.67, "atoms_within_3.6_Å_of_the_guest_xyz": "O 1.46 -1.44 1.63; O -1.49 -0.77 -2.03; O -0.34 2.69 0.93; O -1.16 0.33 2.62; O -2.71 1.19 0.52; Sr 0.38 2.71 -1.42; O 2.37 1.93 0.62; Ti -1.78 2.02 1.77; Sr 3.20 -0.50 0.15; Sr -1.29 -2.90 -0.89; O -0.93 -2.75 1.64; Ti -0.95 -1.49 2.95; Ti -0.79 0.08 -3.51"}, "hops": [{"top_eV": 1.89, "neighbours_at_the_top_Å": "O 2.61, O 2.77, O 2.83, O 2.95, O 2.98, Sr 2.99, O 3.03, O 3.07, Sr 3.46, Sr 3.48", "next_site_eV": 0.09, "neighbours_there_Å": "O 2.70, O 2.76, O 2.87, O 2.90, O 3.08, O 3.23, O 3.41, O 3.61, O 3.66", "guest_moves_Å": 4.7, "film's_largest_move_Å": 4.0, "lesser_sites_passed": 1}, {"top_eV": 2.24, "neighbours_at_the_top_Å": "O 2.69, O 2.73, O 2.74, O 2.83, O 2.86, O 2.94, Sr 2.97, Sr 3.01, Sr 3.27, O 3.32, O 3.50", "next_site_eV": 1.38, "neighbours_there_Å": "O 2.78, O 2.79, O 2.83, O 2.87, O 3.02, Sr 3.02, O 3.05, O 3.23, O 3.37, Sr 3.38", "guest_moves_Å": 1.3, "film's_largest_move_Å": 4.6, "lesser_sites_passed": 1}, {"top_eV": 2.43, "neighbours_at_the_top_Å": "O 2.61, O 2.63, O 2.86, O 2.88, O 3.00, Sr 3.08, O 3.11, Sr 3.24, O 3.33", "next_site_eV": 1.36, "neighbours_there_Å": "O 2.65, O 2.70, O 2.75, O 2.97, O 3.01, O 3.02, O 3.24, Sr 3.27, Sr 3.33, O 3.68", "guest_moves_Å": 2.2, "film's_largest_move_Å": 2.6, "lesser_sites_passed": 1}, {"top_eV": 1.96, "neighbours_at_the_top_Å": "O 2.58, O 2.66, O 2.79, O 2.92, O 3.06, Sr 3.10, O 3.14, O 3.31, O 3.31, O 3.62", "next_site_eV": 1.25, "neighbours_there_Å": "O 2.68, O 2.69, O 2.70, O 2.88, O 2.93, O 2.94, O 2.96, O 3.14, O 3.25, Sr 3.36, Sr 3.37", "guest_moves_Å": 2.9, "film's_largest_move_Å": 1.3}, {"top_eV": 2.28, "neighbours_at_the_top_Å": "O 2.65, O 2.85, O 2.86, O 2.86, O 2.96, O 3.04, Sr 3.07, O 3.09, O 3.42", "next_site_eV": 1.95, "neighbours_there_Å": "O 2.68, O 2.77, O 2.88, O 2.91, O 3.05, O 3.06, O 3.19, O 3.47, O 3.49, O 3.56, Sr 3.56", "guest_moves_Å": 2.5, "film's_largest_move_Å": 2.7, "lesser_sites_passed": 1}], "film's_bonds_changed_at_the_end": {"broken": {"Sr–O": 25}, "made": {"Sr–O": 16}}, "lasting_change_in_the_film_eV": -1.45}}}, "doubts": ["Some of these results are doubtful; see the notes after them."], "notes_on_the_results": {"doubts": ["In cell 1 the guest leaves the film damaged, so a lower way probably exists, which may be a collective one."]}, "run_times": ["further relaxations at one charge, in r²SCAN at the searches' cutoff, in our DFT code, 2 runs (106 atoms): 72 to 103 s each on one H100.", "a stretch of the search for hops, in r²SCAN at the searches' cutoff, in our DFT code, 4 runs (106 atoms): 286 to 510 s each on one H100.", "searches for saddles and their ends with a learned potential, and not DFT, 4 runs (106 atoms): 347 to 617 s each on one shared H100.", "saddles from proposed paths, in r²SCAN at the searches' cutoff, in our DFT code, 2 runs (106 atoms): 93 to 113 s each on one H100.", "single points in r²SCAN, with the search for lower states, in our DFT code, 8 runs (105 to 106 atoms): 176 to 714 s each on 8 vCPUs (AMD EPYC 9755).", "single points in r²SCAN, then r²SCAN+rVV10, then PBEsol, with the search for lower states, in our DFT code, 6 runs (106 atoms): 155 to 228 s each on 8 vCPUs (AMD EPYC 9755).", "single points in HSE06, then DD-PBE0, with the search for lower states, in our DFT code, 6 runs (106 atoms): 16 to 23 s each on one H100.", "relaxations of the film with the guest taken out, in r²SCAN at the searches' cutoff, in our DFT code, 2 runs (105 atoms): 354 to 370 s each on 4 vCPUs (AMD EPYC 9755)."]}